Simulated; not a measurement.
{"formula": "Ni12ZnGe3", "space_group": "P4/mmm", "property": "orbital make-up of the electronic states", "method": {"name": "r²SCAN, with Löwdin's projections of the states", "program": "our DFT code", "known_error": "In our tests on 61 crystals, our DFT code and VASP agreed within 0.05 eV on a centre and 1 point on a share nine times in ten, but another choice of orbitals often changes a share by 10 to 60% of itself, and typically moves a centre by 0.1 eV, or by 0.3 for an early metal's d and 0.7 for a metal's p."}, "notes": ["Our DFT code projects the states on free atoms' orbitals, made orthogonal by Löwdin's method, and our own script averages over energy, so counts and shares are approximate.", "A shell's centre is the mean energy of the middle 80% of its filled states, over all its element's atoms, and its marks are the means around their 10% and 90% points. Its count includes its share of the bonds, so a formally empty shell has one too.", "In our tests against measurement (in arXiv:1505.05245 and arXiv:2007.11150), r²SCAN put the d states of Zn and Cd 1.6 to 3.2 eV too high.", "Energies are from the Fermi level, and states are counted down to −12 eV, or −17 for Zn 3d, Ge 4s and Ge 4p. A shell may have gaps between its marks, so its centre is a mean and needn't be a level. Weight in a distant band can pull a mark far out, and the centre too.", "Densities of states are of both spins, and are converged to about 5%, except beside narrow peaks and in dips. Those at the Fermi level are averaged over about 0.1 eV, so beside a steep edge they take in its tail.", "The rest of the states lies in shells that aren't named, such as most elements' outer s, or in no orbital, as between the atoms. Most metals' empty p shells aren't projected on, so their neighbours' counts and shares take in part of that weight.", "The remaining notes are on the crystal's structure and ground state.", "r²SCAN can give a metal moments that are too large, or that the real one lacks, and can choose the wrong order."], "caution": "The crystal's structure or ground state is in some doubt; see the notes after the results.", "structure": {"cell": {"a": 3.533, "c": 14.145}, "sites": [["Ni", "1a", 0, 0, 0], ["Ni", "1b", 0, 0, 0.5], ["Ni", "2g", 0, 0, 0.2516], ["Ni", "4i", 0, 0.5, 0.1256], ["Ni", "4i", 0, 0.5, 0.375], ["Zn", "1c", 0.5, 0.5, 0], ["Ge", "1d", 0.5, 0.5, 0.5], ["Ge", "2h", 0.5, 0.5, 0.2478]], "relaxed_in": "r²SCAN", "starting_structure": "a calculated one, made by putting other elements into a structure from the Materials Project or the Crystallography Open Database and relaxing it with the learned potential PET-OMat"}, "values": {"filled_shells": {"Ni 3d": {"electrons_per_atom": 8.9, "centre_eV": -1.99, "lower_mark_eV": -3.9, "upper_mark_eV": -0.7}, "Zn 3d": {"electrons_per_atom": 10.0, "centre_eV": -7.18, "lower_mark_eV": -7.4, "upper_mark_eV": -6.4}, "Ge 4s": {"electrons_per_atom": 1.5, "centre_eV": -9.76, "lower_mark_eV": -11.7, "upper_mark_eV": -3.1}, "Ge 4p": {"electrons_per_atom": 3.1, "centre_eV": -4.96, "lower_mark_eV": -7.4, "upper_mark_eV": -2.3}}, "states_at_the_fermi_level_per_eV_per_atom": 0.57, "mean_states_per_eV_per_atom_in_ranges_from_the_fermi_level": {"−1.5 to 0 eV": 2.0, "−0.3 to 0 eV": 0.62, "0 to 0.3 eV": 0.49, "0 to 1.5 eV": 0.45}, "shares_at_the_fermi_level_percent": {"Ni 3d": 90, "Ge 4p": 3, "Ge 4s": 1, "the rest": 6}, "states_at_the_fermi_level_per_eV_per_atom_of_its_element": {"Ni 3d": 0.69, "Zn 3d": 0.011, "Ge 4s": 0.024, "Ge 4p": 0.1}}, "ground_state": {"method": "r²SCAN", "program": "our DFT code", "energy_above_hull_meV_per_atom": 6, "magnetic_order": "ferromagnetic", "kind_of_order_is_decided_in_this_method": false}, "notes_on_the_results": {"notes": ["Within 1.5 eV of the Fermi level the density of states, per eV and atom and averaged over about 0.1 eV, is highest (3.17) at −1.30 eV. It stays above half of that from −1.63 to −0.58 eV, which reaches beyond those 1.5 eV. Within 1.5 eV of the Fermi level it is lowest (0.36) at the upper end of that range.", "The remaining notes are on the crystal's structure and ground state.", "The magnetic order is undecided, since the lowest states are too close to rank with confidence."]}, "run_times": {"this_property": ["Our DFT code, r²SCAN single point with density of states (16 atoms, 300 k-points, 1,805-point k-mesh for the density of states, spin-polarised): 2.0 min on 16 vCPUs (Intel Xeon)."]}}